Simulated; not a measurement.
{"formula": "Sr2Y2Cu2O7", "space_group": "Ima2", "property": "relaxed structure and formation energy", "method": {"name": "r²SCAN", "program": "dft", "known_error": "On oxides and halides in our tests, it missed measured formation enthalpies by 0.07 eV per atom and volumes by 1% on average. Its competing phases and elements may have used any of our builds. Put on one zero, their energies agreed within 0.13 meV per atom in nine of ten, but about one magnetic run in fifty ended in another state."}, "notes": ["A learned potential took the relaxation's first steps, and DFT finished it. No distortion of lower symmetry was looked for, except any that an order of spins or orbitals brings, so the crystal may be unstable against one.", "The hull is built from a list of measured and predicted phases of these elements, in the same method. Most of those were relaxed by a learned potential and then loosely by DFT, which in a few left the potential's cell as it was.", "In our tests the cohesive energies of 22 transition metals missed by 0.4 eV per atom on average, and a compound carries its elements' errors in proportion.", "A label such as Y1 counts that element's sites, in the structure's order.", "The formation energy is relative to fcc Sr (ferromagnetic in r²SCAN, unlike the real metal; the moments lower that metal by about 8 meV per Sr atom), hcp Y (ferromagnetic in r²SCAN, unlike the real metal; the moments lower that metal by about 40 meV per Y atom), fcc Cu and O₂ molecules.", "Our list of phases has no other structure of this formula, so none was compared.", "The relaxed crystal is itself among the listed phases, one from the Materials Project.", "r²SCAN can choose the wrong magnetic order, or give one to a crystal that really has none."], "caution": "Some of these results are doubtful; see the notes after them.", "structure": {"cell": {"a": 24.496, "b": 5.368, "c": 5.345}, "sites": [["Sr", "8c", 0.1408, 0.0072, 0], ["Y", "4a", 0, 0, 0.0061], ["Y", "4b", 0.25, 0.5367, 0.9585], ["Cu", "8c", 0.0678, 0.5, 0.0057], ["O", "4b", 0.25, 0.558, 0.5398], ["O", "8c", 0.0584, 0.2498, 0.2559], ["O", "8c", 0.0604, 0.7503, 0.2556], ["O", "8c", 0.1643, 0.0229, 0.5183]], "relaxed_in": "r²SCAN", "before_relaxation": {"source": "a calculated one from the Alexandria database", "space_group": "Ima2", "cell": {"a": 24.824, "b": 5.428, "c": 5.398}, "sites": [["Sr", "8c", 0.1415, 0.0104, 0], ["Y", "4a", 0, 0, 0.008], ["Y", "4b", 0.25, 0.5387, 0.9594], ["Cu", "8c", 0.0684, 0.5002, 0.0078], ["O", "4b", 0.25, 0.5615, 0.5453], ["O", "8c", 0.0582, 0.2466, 0.2549], ["O", "8c", 0.0601, 0.7468, 0.2612], ["O", "8c", 0.1653, 0.0287, 0.5265]]}}, "values": {"formation_energy_eV_per_atom": -2.608, "energy_above_hull_meV_per_atom": 75, "cohesive_energy_eV_per_atom": 5.65, "band_gap_eV": 0.5, "gap_is_direct": false, "least_direct_gap_eV": 1.16, "density_g_per_cm3": 5.6, "volume_Å3_per_atom": 13.52, "magnetic_order": "antiferromagnetic", "kind_of_order_is_decided_in_this_method": true, "net_moment_μB_per_formula_unit": 0.0, "dimensions_of_bonding": 3, "is_polar": true, "nearest_neighbours_Å": {"Cu–O": 1.9, "Y–O": 2.15, "Sr–O": 2.59}, "neighbours": {"Sr": "9 O at 2.59 to 2.90 Å", "Y1": "8 O at 2.37 to 2.41 Å [YO₈ cube]", "Y2": "5 O (4 at 2.15 to 2.24 and 1 at 3.11 Å) [1 more O at 3.22 Å]", "Cu": "5 O (2 at 1.90, 2 at 1.91 and 1 at 2.37 Å) [CuO₅ square pyramid]", "O1": "3 Y (1 at 2.22, 1 at 2.24 and 1 at 3.11 Å, the nearest two 104° apart) and 2 Sr at 2.71 Å", "O2 and O3": "2 Cu at 1.90 to 1.91 Å (166 to 169° apart), 2 Y at 2.37 to 2.41 Å and 2 Sr at 2.73 to 2.76 Å", "O4": "1 Y at 2.15 Å, 1 Cu at 2.37 Å and 4 Sr at 2.59 to 2.90 Å"}, "shortest_distances_of_other_pairs_Å": {"Y–Cu": 3.14, "Sr–Cu": 3.19, "Cu–Cu": 3.32, "Sr–Y": 3.45, "Y–Y": 3.52, "Sr–Sr": 3.73}, "lowest_mixture_of_other_formulas": [{"formula": "SrCuO2", "space_group": "Cmcm", "share_of_atoms": 0.615, "formation_energy_eV_per_atom": -1.941, "structure_is_from": "the Materials Project"}, {"formula": "Y2O3", "space_group": "Ia-3", "share_of_atoms": 0.385, "formation_energy_eV_per_atom": -3.871, "structure_is_from": "the Materials Project"}], "energy_above_that_mixture_meV_per_atom": 75}, "notes_on_the_results": {"notes": ["Through its 9 O, Sr shares faces with 4 Sr, 1 Y and 4 Cu, edges with 3 Y, and corners with 5 Sr and 5 Y. Through its 8 O, Y1 shares faces with 2 Sr, edges with 4 Y and 8 Cu, and corners with 8 Sr. Through its 5 O, Y2 shares edges with 6 Sr and 2 Y, and corners with 2 Sr, 2 Y (Y–O–Y 175°) and 2 Cu. Through its 5 O, Cu shares faces with 4 Sr, edges with 4 Y, and corners with 1 Y and 4 Cu (Cu–O–Cu 166 to 169°).", "The band gap is indirect, from the zone-boundary point k = (0.5, 0.5, 0) to the zone-boundary point k = (0, 0.5, 0.5). The least direct gap lies at the zone-boundary point k = (0, 0.5, 0.5). Here k is in the reciprocal axes of the conventional cell.", "Without a U, the gap in r²SCAN of a compound with moments on an open d shell can be several times too narrow."]}, "run_times": {"relaxation_and_ground_state": ["The learned potential PET-MAD, first guess at the structure, which DFT may not use (26 atoms): 12 s on 4 vCPUs (Intel Xeon).", "r²SCAN single point, 4 runs (26 atoms): from 34 s (72 k-points, light settings) to 79 s (25 k-points, spin-polarised) on 4 vCPUs (Intel Xeon), summing to 4.0 min.", "r²SCAN single point, 15 runs (spin-polarised): from 21 s (26 atoms, 72 k-points, light settings) to 2.2 min (26 atoms, 243 k-points) on 16 vCPUs (Intel Xeon), summing to 16 min.", "r²SCAN relaxation, 4 runs (26 atoms, spin-polarised): from 48 s (100 k-points, 6 steps) to 2.0 min (100 k-points, 8 steps) on 16 vCPUs (Intel Xeon), summing to 4.5 min.", "r²SCAN single point, 2 runs (spin-polarised, light settings): 2.3 min (52 atoms, 36 k-points) and 7.8 min (26 atoms, 72 k-points) on 16 vCPUs (Intel Xeon).", "r²SCAN single point with band energies, 6 runs (26 atoms, 100 k-points, spin-polarised): from 43 s (bands at 15 k-points) to 2.1 min (bands at 153 k-points) on 16 vCPUs (Intel Xeon), summing to 9.7 min.", "Together these used 11 vCPU-hours."]}}